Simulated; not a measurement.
{"material": "β-Al₀.₅Ga₁.₅O₃/β-Al₀.₅In₀.₂₅Ga₁.₂₅O₃ on β-Al₀.₅In₀.₂₅Ga₁.₂₅O₃(−201)", "family": "junctions of β-Ga₂O₃'s alloys", "design": {"substrate": "beta-Al0.5In0.25Ga1.25O3", "face": "-201", "first": "beta-Al0.5Ga1.5O3", "second": "beta-Al0.5In0.25Ga1.25O3"}, "junction": "β-Al₀.₅Ga₁.₅O₃/β-Al₀.₅In₀.₂₅Ga₁.₂₅O₃ on β-Al₀.₅In₀.₂₅Ga₁.₂₅O₃(−201)", "structure": "β-gallia", "substrate": "β-Al₀.₅In₀.₂₅Ga₁.₂₅O₃", "face": "(−201)", "method": {"program": "dft", "version": "0.2.0 for most permittivities and relaxations of superlattices", "settings": "PAW at 520 eV. Each layer is relaxed in r²SCAN as a strained bulk crystal. Its band edges are those of a dielectric-dependent hybrid, which is PBE0 with its share of exact exchange set once to the inverse of the layer's electronic permittivity in r²SCAN. r²SCAN adds the shifts from a finer k-mesh and from spin–orbit coupling. The potentials at the atoms of an r²SCAN superlattice line up the two layers, whose middles are held while the interfaces relax, and the barriers are the mean of its two interfaces'."}, "check_against_measurements": {"summary": "The barrier for electrons was compared with 10 measured junctions of β-(Al,Ga)₂O₃ on β-Ga₂O₃ (Bhuiyan et al., 2020, 2021 and 2023; Wakabayashi et al., 2018), each a valence offset from photoemission plus measured gaps, with up to 52% Al, which was rounded to eighths. Its mean error was 0.07 eV in a value and 0.12 eV in a change between two junctions, but nine of the ten come from one laboratory and are uncertain by 0.15 to 0.2 eV, and four are on (100), which isn't offered here since its calculated value depends by up to 0.2 eV on where the alloy's cell is cut. The barrier for holes, on which the type of alignment rests, failed its check, and the face's effect, alloys with In or more Al, other substrates and the gaps are unchecked.", "properties": {"barrier for electrons": {"bar": "met", "least_change_taken_as_resolved": "0.2 eV"}}, "failed": {"barrier for holes": "an error in a change of 0.133 eV, against a bar of 0.06 and 0.125 for predicting no change"}}, "warnings": "An alloy is one small ordered cell, the interfaces are undoped, and the atoms don't vibrate. Whether a layer could be grown, or would relax its strain, separate or take another structure, is untested.", "definitions": "The barrier for electrons is the second layer's conduction edge less the first's, and that for holes is the first's valence edge less the second's. Of the four methods, the last is the result, and the only one that the check against measurements speaks of. The substrate only sets the lattice in the plane. Strain is positive under tension, against a lattice that in an alloy is interpolated linearly between calculated ones.", "barriers_from_the_first_layer_into_the_second_eV": {"r²SCAN": {"electrons": -0.007, "holes": -0.133}, "HSE06": {"electrons": -0.023, "holes": -0.139}, "dielectric-dependent hybrid": {"electrons": -0.03, "holes": -0.148}, "that hybrid with spin–orbit coupling": {"electrons": -0.03, "holes": -0.147}}, "calculated_alignment": "between straddling and staggered, as one barrier is under 0.1 eV", "layers": [{"material": "β-Al₀.₅Ga₁.₅O₃", "is_an_ordered_model_of_an_alloy": true, "strains_along_the_cell_vectors_in_the_plane_percent": [1.78, 1.56], "principal_strains_in_the_plane_percent": [1.56, 1.78], "strain_along_the_growth_percent": -1.24, "mean_bonds_A": {"Al–O": 1.958, "Ga–O": 2.007, "Ga–O in tetrahedra": 1.852}, "electronic_permittivity_r2scan": 3.59, "share_of_exact_exchange": 0.279, "orbitals_of_the_edges_r2scan": {"valence": {"O 2p": 0.984, "Ga 3d": 0.01}, "conduction": {"O 2s": 0.304, "O 2p": 0.045, "Al 3s": 0.079, "Ga 4s": 0.564, "Ga 4p": 0.008}}, "gap_eV": {"r²SCAN": 3.154, "HSE06": 4.279, "dielectric-dependent hybrid": 5.304, "that hybrid with spin–orbit coupling": 5.304}, "structure_before_relaxing_A": {"symbols": ["O", "O", "O", "O", "O", "O", "O", "O", "O", "O", "O", "O", "Al", "Ga", "Al", "Ga", "Ga", "Ga", "Ga", "Ga"], "cell": [[14.857613, 0.0, 0.0], [0.0, 3.054, 0.0], [3.364731, 0.0, 4.605951]], "positions": [[3.300514, 0.0, 0.999491], [10.72932, 1.527, 0.999491], [13.146348, 0.0, 1.013309], [5.717541, 1.527, 1.013309], [8.26103, 0.0, 1.220577], [15.689836, 1.527, 1.220577], [9.961314, 0.0, 3.385374], [2.532507, 1.527, 3.385374], [5.075996, 0.0, 3.592641], [12.504802, 1.527, 3.592641], [14.92183, 0.0, 3.606459], [7.493023, 1.527, 3.606459], [5.071777, 0.0, 0.027636], [12.500583, 1.527, 0.027636], [13.150567, 0.0, 4.578315], [5.72176, 1.527, 4.578315], [14.815849, 0.0, 1.773291], [7.387043, 1.527, 1.773291], [3.406494, 0.0, 2.83266], [10.835301, 1.527, 2.83266]]}, "structure_after_relaxing_A": {"symbols": ["O", "O", "O", "O", "O", "O", "O", "O", "O", "O", "O", "O", "Al", "Ga", "Al", "Ga", "Ga", "Ga", "Ga", "Ga"], "cell": [[14.857613, 0.0, 0.0], [0.0, 3.054, 0.0], [3.457668, 0.0, 4.594145]], "positions": [[3.411655, -0.0, 0.980965], [10.705256, 1.527, 0.997925], [13.160101, -0.0, 1.004315], [5.766314, 1.527, 0.944628], [8.32121, -0.0, 1.174896], [15.727324, 1.527, 1.207422], [9.99407, 0.0, 3.419249], [2.587957, 1.527, 3.386723], [5.155179, 0.0, 3.58983], [12.548967, 1.527, 3.649517], [14.903626, 0.0, 3.61318], [7.610024, 1.527, 3.59622], [5.094651, -0.0, 0.009647], [12.459674, 1.527, 0.022], [13.220629, 0.0, 4.584498], [5.855607, 1.527, 4.572145], [14.841623, -0.0, 1.746905], [7.437991, 1.527, 1.726086], [3.473658, 0.0, 2.84724], [10.87729, 1.527, 2.868059]]}}, {"material": "β-Al₀.₅In₀.₂₅Ga₁.₂₅O₃", "is_an_ordered_model_of_an_alloy": true, "strains_along_the_cell_vectors_in_the_plane_percent": [0.0, 0.0], "principal_strains_in_the_plane_percent": [-0.0, -0.0], "strain_along_the_growth_percent": -0.01, "mean_bonds_A": {"In–O": 2.135, "Al–O": 1.958, "Ga–O": 1.999, "Ga–O in tetrahedra": 1.847}, "electronic_permittivity_r2scan": 3.6, "share_of_exact_exchange": 0.278, "orbitals_of_the_edges_r2scan": {"valence": {"O 2p": 0.983, "Ga 3d": 0.009}, "conduction": {"O 2s": 0.294, "O 2p": 0.064, "In 5s": 0.136, "Al 3s": 0.077, "Ga 4s": 0.416, "Ga 4p": 0.008}}, "gap_eV": {"r²SCAN": 3.014, "HSE06": 4.116, "dielectric-dependent hybrid": 5.126, "that hybrid with spin–orbit coupling": 5.127}, "structure_before_relaxing_A": {"symbols": ["O", "O", "O", "O", "O", "O", "O", "O", "O", "O", "O", "O", "In", "Al", "Ga", "Al", "Ga", "Ga", "Ga", "Ga"], "cell": [[14.857613, 0.0, 0.0], [0.0, 3.054, 0.0], [3.433897, 0.0, 4.691582]], "positions": [[3.315523, 0.0, 1.018073], [10.744329, 1.527, 1.018073], [13.161564, 0.0, 1.032148], [5.732758, 1.527, 1.032148], [8.279359, 0.0, 1.243269], [15.708165, 1.527, 1.243269], [10.012151, 0.0, 3.448313], [2.583345, 1.527, 3.448313], [5.129946, 0.0, 3.659434], [12.558752, 1.527, 3.659434], [14.975987, 0.0, 3.673509], [7.547181, 1.527, 3.673509], [5.072192, 0.0, 0.028149], [12.500998, 1.527, 0.028149], [13.219318, 0.0, 4.663433], [5.790512, 1.527, 4.663433], [14.842478, 0.0, 1.806259], [7.413672, 1.527, 1.806259], [3.449032, 0.0, 2.885323], [10.877838, 1.527, 2.885323]]}, "structure_after_relaxing_A": {"symbols": ["O", "O", "O", "O", "O", "O", "O", "O", "O", "O", "O", "O", "In", "Al", "Ga", "Al", "Ga", "Ga", "Ga", "Ga"], "cell": [[14.857613, 0.0, 0.0], [0.0, 3.054, 0.0], [3.473208, 0.0, 4.69106]], "positions": [[3.131126, 0.0, 1.047343], [10.874902, 1.527, 0.965869], [13.163587, 0.0, 0.965325], [5.800075, 1.527, 1.178207], [8.384653, -0.0, 1.258287], [15.668472, 1.527, 1.222326], [10.211701, -0.0, 3.380832], [2.540069, 1.527, 3.489309], [5.026058, 0.0, 3.766872], [12.68661, 1.527, 3.665057], [15.06786, 0.0, 3.666198], [7.377194, 1.527, 3.649636], [5.048023, -0.0, -0.006166], [12.525536, 1.527, -0.015092], [13.348763, -0.0, 4.671065], [5.682063, 1.527, 4.692045], [14.818054, 0.0, 1.795612], [7.495318, 1.527, 1.793555], [3.390771, -0.0, 2.908948], [11.067375, 1.527, 2.815367]]}}], "superlattice": {"thicknesses_A": {"β-Al₀.₅Ga₁.₅O₃": 13.8, "β-Al₀.₅In₀.₂₅Ga₁.₂₅O₃": 14.1}, "atoms_held": [1, 4, 7, 10, 13, 16, 19, 22, 25, 28, 31, 34, 37, 40, 43, 46, 49, 52, 55, 58, 61, 64, 67, 70, 73, 76, 79, 82, 85, 88, 91, 94, 97, 100, 103, 106, 109, 112, 115, 118], "structure_before_relaxing_A": {"symbols": ["O", "O", "O", "O", "O", "O", "O", "O", "O", "O", "O", "O", "O", "O", "O", "O", "O", "O", "O", "O", "O", "O", "O", "O", "O", "O", "O", "O", "O", "O", "O", "O", "O", "O", "O", "O", "Al", "Al", "Al", "Ga", "Ga", "Ga", "Al", "Al", "Al", "Ga", "Ga", "Ga", "Ga", "Ga", "Ga", "Ga", "Ga", "Ga", "Ga", "Ga", "Ga", "Ga", "Ga", "Ga", "O", "O", "O", "O", "O", "O", "O", "O", "O", "O", "O", "O", "O", "O", "O", "O", "O", "O", "O", "O", "O", "O", "O", "O", "O", "O", "O", "O", "O", "O", "O", "O", "O", "O", "O", "O", "In", "In", "In", "Al", "Al", "Al", "Ga", "Ga", "Ga", "Al", "Al", "Al", "Ga", "Ga", "Ga", "Ga", "Ga", "Ga", "Ga", "Ga", "Ga", "Ga", "Ga", "Ga"], "cell": [[14.857613, 0.0, 0.0], [0.0, 3.054, 0.0], [5.935015, 0.0, 27.855615]], "positions": [[3.411655, 0.0, 0.980965], [6.869323, 0.0, 5.57511], [10.326991, 0.0, 10.169255], [10.705256, 1.527, 0.997925], [14.162924, 1.527, 5.59207], [2.762979, 1.527, 10.186215], [13.160101, 0.0, 1.004315], [1.760156, 0.0, 5.59846], [5.217824, 0.0, 10.192605], [5.766314, 1.527, 0.944628], [9.223982, 1.527, 5.538773], [12.68165, 1.527, 10.132918], [8.32121, 0.0, 1.174896], [11.778878, 0.0, 5.769041], [15.236546, 0.0, 10.363186], [0.869711, 1.527, 1.207422], [4.327379, 1.527, 5.801567], [7.785047, 1.527, 10.395712], [9.99407, 0.0, 3.419249], [13.451738, 0.0, 8.013394], [16.909406, 0.0, 12.607539], [2.587957, 1.527, 3.386723], [6.045625, 1.527, 7.980868], [9.503293, 1.527, 12.575013], [5.155179, 0.0, 3.58983], [8.612847, 0.0, 8.183975], [12.070515, 0.0, 12.77812], [12.548967, 1.527, 3.649517], [16.006635, 1.527, 8.243662], [4.60669, 1.527, 12.837807], [14.903626, 0.0, 3.61318], [3.503681, 0.0, 8.207325], [6.961349, 0.0, 12.80147], [7.610024, 1.527, 3.59622], [11.067692, 1.527, 8.190365], [14.52536, 1.527, 12.78451], [5.094651, 0.0, 0.009647], [8.552319, 0.0, 4.603792], [12.009987, 0.0, 9.197937], [12.459674, 1.527, 0.022], [1.059729, 1.527, 4.616145], [4.517397, 1.527, 9.21029], [13.220629, 0.0, 4.584498], [16.678297, 0.0, 9.178643], [5.278352, 0.0, 13.772788], [5.855607, 1.527, 4.572145], [9.313275, 1.527, 9.16629], [12.770943, 1.527, 13.760435], [14.841623, 0.0, 1.746905], [3.441678, 0.0, 6.34105], [6.899346, 0.0, 10.935195], [7.437991, 1.527, 1.726086], [10.895659, 1.527, 6.320231], [14.353327, 1.527, 10.914376], [3.473658, 0.0, 2.84724], [6.931326, 0.0, 7.441385], [10.388994, 0.0, 12.03553], [10.87729, 1.527, 2.868059], [14.334958, 1.527, 7.462204], [2.935013, 1.527, 12.056349], [13.50413, 0.0, 14.829778], [16.977338, 0.0, 19.520838], [5.592933, 0.0, 24.211898], [6.390293, 1.527, 14.748304], [9.863501, 1.527, 19.439364], [13.336709, 1.527, 24.130424], [8.678978, 0.0, 14.74776], [12.152186, 0.0, 19.43882], [15.625394, 0.0, 24.12988], [16.173079, 1.527, 14.960642], [4.788674, 1.527, 19.651702], [8.261882, 1.527, 24.342762], [3.900044, 0.0, 15.040722], [7.373252, 0.0, 19.731782], [10.84646, 0.0, 24.422842], [11.183863, 1.527, 15.004761], [14.657071, 1.527, 19.695821], [18.130279, 1.527, 24.386881], [5.727092, 0.0, 17.163267], [9.2003, 0.0, 21.854327], [12.673508, 0.0, 26.545387], [12.913073, 1.527, 17.271744], [16.386281, 1.527, 21.962804], [19.859489, 1.527, 26.653864], [15.399062, 0.0, 17.549307], [18.87227, 0.0, 22.240367], [7.487865, 0.0, 26.931427], [8.202001, 1.527, 17.447492], [11.675209, 1.527, 22.138552], [15.148417, 1.527, 26.829612], [10.583251, 0.0, 17.448633], [14.056459, 0.0, 22.139693], [17.529667, 0.0, 26.830753], [17.750198, 1.527, 17.432071], [6.365793, 1.527, 22.123131], [9.839001, 1.527, 26.814191], [15.421027, 0.0, 13.776269], [4.036622, 0.0, 18.467329], [7.50983, 0.0, 23.158389], [8.040927, 1.527, 13.767343], [11.514135, 1.527, 18.458403], [14.987343, 1.527, 23.149463], [8.864154, 0.0, 18.4535], [12.337362, 0.0, 23.14456], [15.81057, 0.0, 27.83562], [16.055067, 1.527, 18.47448], [19.528275, 1.527, 23.16554], [2.208855, 1.527, 0.000985], [10.333445, 0.0, 15.578047], [13.806653, 0.0, 20.269107], [17.279861, 0.0, 24.960167], [17.868322, 1.527, 15.57599], [6.483917, 1.527, 20.26705], [9.957125, 1.527, 24.95811], [13.763775, 0.0, 16.691383], [17.236983, 0.0, 21.382443], [5.852578, 0.0, 26.073503], [6.582766, 1.527, 16.597802], [10.055974, 1.527, 21.288862], [13.529182, 1.527, 25.979922]]}, "structure_after_relaxing_A": {"symbols": ["O", "O", "O", "O", "O", "O", "O", "O", "O", "O", "O", "O", "O", "O", "O", "O", "O", "O", "O", "O", "O", "O", "O", "O", "O", "O", "O", "O", "O", "O", "O", "O", "O", "O", "O", "O", "Al", "Al", "Al", "Ga", "Ga", "Ga", "Al", "Al", "Al", "Ga", "Ga", "Ga", "Ga", "Ga", "Ga", "Ga", "Ga", "Ga", "Ga", "Ga", "Ga", "Ga", "Ga", "Ga", "O", "O", "O", "O", "O", "O", "O", "O", "O", "O", "O", "O", "O", "O", "O", "O", "O", "O", "O", "O", "O", "O", "O", "O", "O", "O", "O", "O", "O", "O", "O", "O", "O", "O", "O", "O", "In", "In", "In", "Al", "Al", "Al", "Ga", "Ga", "Ga", "Al", "Al", "Al", "Ga", "Ga", "Ga", "Ga", "Ga", "Ga", "Ga", "Ga", "Ga", "Ga", "Ga", "Ga"], "cell": [[14.857613, 0.0, 0.0], [0.0, 3.054, 0.0], [5.935015, 0.0, 27.855615]], "positions": [[3.345264, -0.0, 0.93707], [6.869323, 0.0, 5.57511], [10.305578, -0.0, 10.17769], [10.746899, 1.527, 0.996581], [14.162924, 1.527, 5.59207], [2.781676, 1.527, 10.145866], [13.190967, 0.0, 0.987022], [1.760156, 0.0, 5.59846], [5.205064, -0.0, 10.218113], [5.720577, 1.527, 0.927801], [9.223982, 1.527, 5.538773], [12.654105, 1.527, 10.108076], [8.251676, -0.0, 1.18168], [11.778878, 0.0, 5.769041], [15.246083, -0.0, 10.386144], [0.929222, 1.527, 1.177845], [4.327379, 1.527, 5.801567], [7.767985, 1.527, 10.381448], [9.987279, -0.0, 3.409957], [13.451738, 0.0, 8.013394], [17.157655, 0.0, 12.532876], [2.594147, 1.527, 3.388709], [6.045625, 1.527, 7.980868], [9.421825, 1.527, 12.594588], [5.142619, -0.0, 3.571373], [8.612847, 0.0, 8.183975], [11.95687, -0.0, 12.822276], [12.544388, 1.527, 3.654955], [16.006635, 1.527, 8.243662], [4.752095, 1.527, 12.858989], [14.909492, 0.0, 3.594707], [3.503681, 0.0, 8.207325], [7.06279, 0.0, 12.820185], [7.597159, 1.527, 3.599897], [11.067692, 1.527, 8.190365], [14.329164, 1.527, 12.721995], [5.043792, -0.0, -0.001276], [8.552319, 0.0, 4.603792], [11.988997, -0.0, 9.18373], [12.490497, 1.527, -0.012602], [1.059729, 1.527, 4.616145], [4.523235, 1.527, 9.18333], [13.223829, 0.0, 4.570168], [16.678297, 0.0, 9.178643], [5.398418, 0.0, 13.794891], [5.843179, 1.527, 4.560454], [9.313275, 1.527, 9.16629], [12.617552, 1.527, 13.826965], [14.883551, 0.0, 1.709491], [3.441678, 0.0, 6.34105], [6.901629, -0.0, 10.956044], [7.38244, 1.527, 1.733081], [10.895659, 1.527, 6.320231], [14.316327, 1.527, 10.862627], [3.456466, 0.0, 2.806545], [6.931326, 0.0, 7.441385], [10.306916, -0.0, 12.050203], [10.87913, 1.527, 2.864493], [14.334958, 1.527, 7.462204], [3.142832, 1.527, 11.97611], [13.562138, 0.0, 14.876818], [16.977338, 0.0, 19.520838], [5.609978, 0.0, 24.205831], [6.352165, 1.527, 14.756077], [9.863501, 1.527, 19.439364], [13.312536, 1.527, 24.178635], [8.649745, -0.0, 14.767694], [12.152186, 0.0, 19.43882], [15.631224, 0.0, 24.10844], [16.219079, 1.527, 14.960027], [4.788674, 1.527, 19.651702], [8.284591, 1.527, 24.373044], [3.970811, 0.0, 15.031992], [7.373252, 0.0, 19.731782], [10.830208, 0.0, 24.388027], [11.125486, 1.527, 15.041389], [14.657071, 1.527, 19.695821], [18.14219, 1.527, 24.397434], [5.742304, 0.0, 17.18266], [9.2003, 0.0, 21.854327], [12.426865, -0.0, 26.626132], [12.912364, 1.527, 17.276562], [16.386281, 1.527, 21.962804], [19.936507, 1.527, 26.636166], [15.417067, 0.0, 17.563097], [18.87227, 0.0, 22.240367], [7.598524, 0.0, 26.892181], [8.216164, 1.527, 17.437894], [11.675209, 1.527, 22.138552], [15.001052, 1.527, 26.817722], [10.584244, -0.0, 17.468629], [14.056459, 0.0, 22.139693], [17.43133, -0.0, 26.813718], [17.767585, 1.527, 17.421022], [6.365793, 1.527, 22.123131], [10.023311, 1.527, 26.86835], [15.454188, 0.0, 13.776288], [4.036622, 0.0, 18.467329], [7.529704, 0.0, 23.173058], [8.010758, 1.527, 13.803615], [11.514135, 1.527, 18.458403], [14.982275, 1.527, 23.172222], [8.861868, -0.0, 18.469818], [12.337362, 0.0, 23.14456], [15.698254, -0.0, 27.817755], [16.069805, 1.527, 18.486273], [19.528275, 1.527, 23.16554], [2.357899, 1.527, -0.063373], [10.289442, -0.0, 15.621512], [13.806653, 0.0, 20.269107], [17.272337, 0.0, 24.938982], [17.919795, 1.527, 15.560753], [6.483917, 1.527, 20.26705], [9.992827, 1.527, 25.000707], [13.782036, -0.0, 16.735432], [17.236983, 0.0, 21.382443], [5.930987, 0.0, 26.058761], [6.584472, 1.527, 16.605583], [10.055974, 1.527, 21.288862], [13.325947, 1.527, 26.061007]]}}, "run_times": ["r²SCAN relaxation of a strained layer in the DFT code (20 atoms): 68 s on 16 vCPUs (Intel Xeon).", "r²SCAN bands and permittivity of a strained layer in the DFT code (20 atoms): 149 s on 16 vCPUs (Intel Xeon).", "r²SCAN, HSE06, dielectric-dependent hybrid and spin–orbit levels of a strained layer in the DFT code (20 atoms): 47 s on 16 vCPUs (AMD EPYC).", "r²SCAN relaxation of a strained layer in the DFT code (20 atoms): 45 s on 16 vCPUs (AMD EPYC).", "r²SCAN bands and permittivity of a strained layer in the DFT code (20 atoms): 155 s on 16 vCPUs (AMD EPYC).", "r²SCAN, HSE06, dielectric-dependent hybrid and spin–orbit levels of a strained layer in the DFT code (20 atoms): 79 s on 16 vCPUs (AMD EPYC).", "r²SCAN relaxation of the superlattice (120 atoms): 144 s on 16 vCPUs (AMD EPYC)."]}